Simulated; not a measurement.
{"formula": "LaZr4S8", "space_group": "R-3m", "property": "optical response and colour of a metal", "method": {"name": "r²SCAN", "program": "dft", "known_error": "In our tests on 21 metals, its reflectance near 633 nm missed the measured one by 4 percentage points in the median, but by 19 to 28 in copper, TiN and AuAl₂, and in an earlier test by 38 in VN."}, "notes": ["The spectrum is that of independent particles, without local fields or spin–orbit coupling. The free electrons' damping isn't calculated, but taken as 0.1 eV. The transitions between bands are smeared by 0.1 eV, and their lifetimes, which would smooth peaks and dips, are left out.", "A reflectance is a flat surface's at normal incidence, and the colour is that of its mirror reflection in daylight. They and ε are means over polarisations. The film is free-standing and has that mean ε, and the sunlight is AM1.5G. The sphere is far smaller than the wavelength, and a value for a range is a mean over photon energy.", "r²SCAN misplaces the f levels of La, so the transitions from or to them are unreliable.", "The lowest plasmon is taken as the first energy at which ε₁ rises through zero with an ε₂ under 2, or under 5 if that zero is sharp. The strongest peak of energy loss can lie far higher."], "structure": {"cell": {"a": 7.303, "c": 20.503}, "sites": [["La", "3a", 0, 0, 0], ["Zr", "3b", 0, 0, 0.5], ["Zr", "9d", 0.5, 0, 0.5], ["S", "6c", 0, 0, 0.238], ["S", "18h", 0.1642, 0.8358, 0.5745]], "relaxed_in": "r²SCAN", "starting_structure": "a calculated one from the Alexandria database"}, "values": {"unscreened_plasma_energy_of_free_electrons_eV": 3.09, "least_unscreened_plasma_energy_over_polarisations_eV": 1.13, "polarisation_of_plasmon_and_onset": "across c", "lowest_plasmon_eV": 1.53, "interband_onset_eV": null, "width_of_clear_window_above_plasmon_eV": 0.75, "reflectance_percent": {"450 nm": 40, "550 nm": 25, "633 nm": 17, "650 nm": 16}, "permittivity_at_633_nm": {"ε1": 6.2, "ε2": 0.55}, "interband_ε2": {"0.5 eV": 17, "0.75 eV": 4.9, "1 eV": 0.98, "1.25 eV": 0.35, "1.5 eV": 0.24, "2 eV": 0.47, "3 eV": 5.8, "5 eV": 5.5}, "colour_CIELAB": {"L*": 57, "a*": -4, "b*": -18, "C*": 18}, "sunlight_absorbed_by_an_opaque_piece_percent": 63, "daylight_through_a_10_nm_film_percent": 70, "width_of_hyperbolic_range_eV": 0.91, "absorption_of_a_small_sphere_in_water_um2_per_um3": {"400 to 700 nm": 11, "700 to 1350 nm": 17}, "mean_interband_ε2_from_800_to_2500_nm": 3.6}, "ground_state": {"method": "r²SCAN", "program": "dft", "energy_above_hull_meV_per_atom": 21, "magnetic_order": "none"}, "notes_on_the_results": {"notes": ["The free electrons' plasma energy is 3.09 eV (3.7 across c and 1.1 along c). The plasmon is given for light polarised across c, where the crystal conducts best. With the transitions between bands, the lowest plasmon lies at 1.53 eV, where that polarisation's ε₁ rises through zero and ε₂, with the free electrons' part, is 0.65. By axis, the lowest plasmons are: 1.53 eV across c and none under 8 eV (a zero at 0.44 eV is too damped) along c.", "Up to 8 eV, the mean ε₂ of the transitions between bands has local peaks of 12 at 2.7 eV and 10 at 6.3 eV. For light polarised across c, the ε₂ of the transitions between bands is already over 1 at 0.3 eV, the lowest energy that is looked at, so no onset is given. But it falls under 1 higher up. Counting only energies below 5 eV, it stays there longest from 1.05 eV, and that stretch ends at 2.28 eV. It stays under 1 from the plasmon up to 2.28 eV, which is a clear window of 0.75 eV.", "At 633 nm, by axis, ε is 4.3 + 0.56i across c and 9.9 + 0.52i along c. Depending on the polarisation, it reflects 12% across c and 27% along c, a contrast of 14 points by the unrounded values.", "Between 0.5 and 5 eV, a small sphere of it in water absorbs with its most prominent peak at 1.32 eV, where its cross-section for each volume is 101 μm² per μm³ and ε is −3.4 + 0.91i for the polarisation that absorbs most. The sphere's plasmon needs ε₁ near −3.5 and a small ε₂.", "From 0.57 eV to 1.48 eV the crystal is hyperbolic: ε₁ is negative for one polarisation and positive for another, and in both larger in size than ε₂. The loss matters least at 1.08 eV, where ε is −9.6 + 1.9i across c and 6.4 + 0.33i along c. Its lower end is set by the positive ε₁, and just beyond it ε is 2.3 + 2.5i along c. Its upper end is set by the negative ε₁, and just beyond it ε is −0.59 + 0.68i across c."]}, "run_times": {"this_property": ["r²SCAN single point with independent-particle optics (13 atoms, 6×6×6 k-mesh, 175 bands, k·p interpolation between the k-points): 2.1 min on 4 vCPUs (AMD EPYC)."]}}